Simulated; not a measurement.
{"material": "amorphous SiO₂/largely crystalline HfO₂ with an oxide layer of Cs", "family": "dipole layers between amorphous silica and largely crystalline hafnia", "design": {"dopant": "Cs", "codopant": null, "share": 50}, "added_cations_1e14_per_cm2": {"Cs": 7.26}, "method": "Learned potentials made this structure. NEP89 quenched the two films, and PET-MAD relaxed them, and then, with every mass set to 25 u, melted the middle of the stack at 5000 K, held it at 3200 K for 4.5 ps, cooled it to 1400 K in 9 ps and then to 100 K, and relaxed it. r²SCAN at 500 eV (PAW, Γ point, dipole correction) then relaxed it for up to 12 steps, towards 0.12 eV/Å. Atoms tagged 0 stayed where the potentials put them, and those tagged 2 moved as one body. The undoped stacks' and crystalline oxides' values were calculated beforehand in the DFT code, with the same PAW files. A threshold shift is the vacuum step of a blank, which is the same stack with a layer of HfO₂, less this stack's.", "check_against_measurements": "This method missed its check: for six elements, differences between mean shifts were 0.32 V off, where 0.25 was allowed and predicting no change gives 0.44. That supports a large change's direction, and not its size. The other quantities are unchecked. No measured shift was compared for Cs.", "limits": "There is no silicon channel, gate metal or fixed charge, and the layer was put at the interface by hand. The potentials have no explicit long-range electrostatics. PET-MAD's energies favour large dipoles more than r²SCAN's do, so it probably exaggerates differences between layers. The slab's free faces can set its gap. The melt's height is fixed by an assumed volume for each oxide, which the added thickness mostly repeats.", "note": "This is one small glass. Its step scatters from glass to glass by 0.6 to 1.2 V, depending on the layer, so only the mean of many is a prediction. A state's shares are as the DFT code divides it among the atoms, and another division would give other shares.", "zero_of_the_shifts": "The blank only adds HfO₂ to HfO₂, which should shift nothing, yet its vacuum step lies 0.26 ± 0.05 V from that of the stack with no layer, for an unknown cause. So the zero of these shifts is unsure by about that much, and those from the blank were mostly more negative than the measured ones.", "threshold_shift_of_all_cells_V": {"mean": -2.41, "standard_error": 0.131, "cells": 118, "mean_from_the_stack_with_no_layer": -2.133}, "r2SCAN": {"vacuum_step_hafnia_less_silica_eV": 0.932, "slab_gap_eV": 3.14, "highest_filled_state_shares": {"Si": 0.0, "O": 0.95, "Hf": 0.05, "Cs": 0.0}, "lowest_empty_state_shares": {"Si": 0.17, "O": 0.66, "Hf": 0.0, "Cs": 0.17}, "threshold_shift_V": -2.476, "largest_force_left_eV_per_angstrom": 0.507, "dopants": {"Cs": {"effective_coordination_number": 4.77, "oxygen_bond_angstrom": 3.002, "share_of_its_oxygens_on_Si": 0.19, "share_of_its_oxygens_on_Hf": 0.81}}, "Si_O_Si_bridges": 47, "oxygens_on_one_Si": 2, "O_O_bonds": 0}, "structure_from_the_learned_potentials": {"cell_angstrom": [10.5, 10.5, 30.0], "elements": "Si O Si Si Si O O O O Si O O Si O O O O O Si O O Si O O Si Si O Si O Si O O O O Si O O Si O Si O O O Si Si O Si Si Si O Si O O O Si O O O O O O O O Si O O O O O Si O O Hf O Hf O O O O O O Hf O O O Hf Hf O Hf O O Hf Hf Hf O O Hf O Hf O O Hf Hf Hf O Hf O O O Hf O O Hf Hf Hf O O O O O O Hf O O Hf O O O O O O O O O O Hf O O Hf Hf O O O O Cs Cs O O Cs Cs O O Cs Cs Cs Cs", "tags": "000010011100010000011100110110011101101110000110110000111001101111001000221212122212212122222111211121122122221122122121122111222221111112111111111111111111", "positions_angstrom": [[8.664, 9.329, 6.011], [10.185, 8.838, 5.95], [7.684, 6.596, 5.864], [7.259, 2.282, 8.29], [7.8, 8.827, 11.372], [2.057, 10.131, 5.932], [5.978, 1.662, 7.497], [2.634, 5.652, 11.149], [4.306, 7.62, 11.726], [2.817, 2.36, 8.868], [9.453, 3.037, 5.018], [3.985, 9.291, 7.408], [4.941, 5.082, 6.038], [10.162, 10.465, 9.268], [10.035, 4.465, 7.267], [1.264, 8.725, 7.996], [8.048, 9.364, 7.531], [1.68, 3.224, 8.064], [7.469, 8.053, 8.331], [3.804, 10.329, 12.079], [3.556, 7.338, 9.272], [2.473, 0.489, 11.321], [6.226, 5.941, 5.521], [8.746, 0.332, 5.401], [5.225, 4.41, 8.969], [3.89, 6.49, 10.612], [8.416, 2.32, 7.175], [9.155, 0.782, 10.244], [4.126, 3.267, 9.096], [5.539, 1.998, 5.951], [4.389, 0.881, 5.68], [0.145, 6.07, 12.03], [0.09, 8.078, 10.372], [7.848, 1.43, 9.526], [3.386, 0.126, 6.722], [2.606, 1.803, 10.373], [0.506, 4.923, 9.725], [2.026, 5.938, 5.885], [8.57, 10.246, 11.351], [4.806, 9.177, 11.496], [6.716, 3.71, 8.932], [6.88, 1.986, 5.028], [7.811, 8.13, 5.263], [4.512, 8.522, 8.709], [0.859, 4.606, 8.181], [9.919, 1.98, 10.998], [0.315, 2.253, 12.376], [1.22, 8.806, 6.375], [1.127, 5.059, 11.228], [5.114, 5.431, 10.262], [9.922, 4.499, 5.638], [8.8, 5.603, 5.242], [1.813, 5.718, 7.486], [5.887, 7.891, 8.19], [10.379, 7.709, 11.978], [1.118, 3.655, 11.997], [6.344, 9.136, 12.05], [4.932, 5.23, 7.641], [3.539, 5.602, 5.419], [1.981, 9.798, 10.341], [1.457, 1.038, 12.46], [0.9, 5.006, 5.121], [4.882, 9.526, 9.92], [0.748, 9.244, 9.447], [7.747, 8.134, 9.909], [8.695, 7.786, 12.238], [4.967, 3.49, 5.727], [1.839, 7.519, 5.632], [0.62, 8.494, 13.088], [8.409, 1.913, 5.604], [7.998, 6.759, 7.479], [3.024, 1.074, 7.965], [6.388, 5.262, 23.457], [7.5, 3.512, 23.166], [7.898, 0.171, 20.804], [10.221, 0.01, 22.969], [1.317, 8.938, 17.519], [7.83, 1.763, 24.98], [9.978, 2.359, 13.684], [5.022, 1.759, 24.932], [10.22, 3.505, 22.964], [3.724, 0.009, 24.555], [8.944, 4.928, 20.655], [2.252, 0.008, 23.163], [7.502, 0.014, 23.167], [5.53, 0.552, 17.268], [1.136, 1.759, 23.446], [8.903, 9.899, 19.249], [1.138, 8.759, 23.448], [2.58, 8.76, 24.978], [2.579, 1.762, 24.971], [8.976, 3.509, 24.553], [1.138, 5.258, 23.446], [2.464, 2.311, 19.814], [1.15, 1.987, 21.319], [8.522, 7.336, 19.834], [6.389, 8.763, 23.455], [9.035, 8.079, 17.294], [10.109, 6.666, 20.958], [8.672, 4.952, 17.855], [4.972, 0.012, 22.972], [7.366, 5.448, 19.452], [0.125, 5.015, 18.006], [8.975, 0.012, 24.555], [7.832, 5.26, 24.982], [5.291, 3.374, 20.731], [10.274, 1.76, 24.925], [5.022, 5.261, 24.931], [2.25, 7.009, 23.164], [6.386, 1.762, 23.456], [6.441, 10.442, 19.203], [0.921, 4.967, 16.292], [3.724, 7.008, 24.556], [3.722, 3.509, 24.555], [2.753, 10.12, 18.19], [10.219, 7.008, 22.965], [5.022, 8.759, 24.928], [3.849, 10.2, 16.554], [2.579, 5.259, 24.977], [1.593, 1.153, 18.389], [6.376, 1.593, 21.302], [8.978, 7.01, 24.556], [7.832, 8.766, 24.982], [3.48, 9.404, 19.904], [4.856, 0.073, 20.714], [6.722, 9.53, 16.72], [4.971, 7.01, 22.972], [10.274, 5.258, 24.921], [4.971, 3.51, 22.973], [2.251, 3.511, 23.16], [10.274, 8.755, 24.924], [6.185, 5.141, 21.25], [6.443, 3.678, 19.134], [6.418, 9.214, 21.347], [0.706, 3.508, 19.168], [7.378, 8.54, 18.315], [0.919, 5.187, 21.408], [7.5, 7.013, 23.172], [10.354, 8.546, 18.757], [10.143, 3.317, 20.928], [0.441, 8.495, 20.801], [6.304, 6.858, 18.437], [3.829, 1.753, 21.216], [3.657, 3.901, 19.684], [3.529, 6.683, 20.432], [2.524, 7.72, 15.086], [4.201, 1.187, 18.807], [0.56, 6.621, 19.036], [1.977, 2.249, 15.472], [8.732, 2.008, 17.558], [8.884, 1.866, 20.595], [6.044, 2.05, 16.283], [8.948, 9.984, 14.747], [4.775, 4.49, 16.973], [8.083, 4.595, 11.36], [8.934, 5.777, 15.015]]}, "structure_after_r2SCAN": {"cell_angstrom": [10.5, 10.5, 30.0], "elements": "Si O Si Si Si O O O O Si O O Si O O O O O Si O O Si O O Si Si O Si O Si O O O O Si O O Si O Si O O O Si Si O Si Si Si O Si O O O Si O O O O O O O O Si O O O O O Si O O Hf O Hf O O O O O O Hf O O O Hf Hf O Hf O O Hf Hf Hf O O Hf O Hf O O Hf Hf Hf O Hf O O O Hf O O Hf Hf Hf O O O O O O Hf O O Hf O O O O O O O O O O Hf O O Hf Hf O O O O Cs Cs O O Cs Cs O O Cs Cs Cs Cs", "tags": "000010011100010000011100110110011101101110000110110000111001101111001000221212122212212122222111211121122122221122122121122111222221111112111111111111111111", "positions_angstrom": [[8.664, 9.329, 6.011], [10.185, 8.838, 5.95], [7.684, 6.596, 5.864], [7.259, 2.282, 8.29], [7.806, 8.854, 11.387], [2.057, 10.131, 5.932], [5.978, 1.662, 7.497], [2.55, 5.735, 11.132], [4.279, 7.636, 11.7], [2.828, 2.368, 8.868], [9.453, 3.037, 5.018], [3.985, 9.291, 7.408], [4.941, 5.082, 6.038], [10.169, 10.45, 9.273], [10.035, 4.465, 7.267], [1.264, 8.725, 7.996], [8.048, 9.364, 7.531], [1.68, 3.224, 8.064], [7.469, 8.053, 8.331], [3.822, 10.344, 12.066], [3.543, 7.347, 9.243], [2.476, 0.461, 11.308], [6.226, 5.941, 5.521], [8.746, 0.332, 5.401], [5.242, 4.419, 8.987], [3.84, 6.505, 10.6], [8.416, 2.32, 7.175], [9.167, 0.781, 10.245], [4.136, 3.269, 9.102], [5.539, 1.998, 5.951], [4.389, 0.881, 5.68], [0.014, 5.998, 12.012], [0.063, 8.027, 10.331], [7.861, 1.4, 9.497], [3.386, 0.126, 6.722], [2.606, 1.766, 10.348], [0.488, 4.936, 9.694], [2.026, 5.938, 5.885], [8.559, 10.289, 11.376], [4.811, 9.178, 11.484], [6.718, 3.697, 8.953], [6.88, 1.986, 5.028], [7.811, 8.13, 5.263], [4.512, 8.522, 8.709], [0.859, 4.606, 8.181], [9.953, 1.97, 10.992], [0.406, 2.296, 12.317], [1.22, 8.806, 6.375], [1.061, 5.08, 11.203], [5.053, 5.433, 10.269], [9.922, 4.499, 5.638], [8.8, 5.603, 5.242], [1.813, 5.718, 7.486], [5.887, 7.891, 8.19], [10.35, 7.646, 11.944], [1.238, 3.646, 11.898], [6.336, 9.146, 12.044], [4.932, 5.23, 7.641], [3.539, 5.602, 5.419], [1.976, 9.763, 10.346], [1.482, 1.034, 12.452], [0.9, 5.006, 5.121], [4.876, 9.537, 9.907], [0.734, 9.21, 9.461], [7.743, 8.232, 9.894], [8.696, 7.826, 12.244], [4.967, 3.49, 5.727], [1.839, 7.519, 5.632], [0.691, 8.432, 12.979], [8.409, 1.913, 5.604], [7.998, 6.759, 7.479], [3.024, 1.074, 7.965], [7.28, 6.112, 23.298], [8.392, 4.362, 23.008], [8.829, 1.099, 20.74], [11.113, 0.86, 22.81], [2.171, 9.815, 17.336], [8.723, 2.613, 24.822], [10.091, 2.504, 13.628], [5.914, 2.609, 24.774], [11.112, 4.355, 22.806], [4.616, 0.859, 24.397], [9.859, 5.77, 20.445], [3.144, 0.858, 23.005], [8.394, 0.864, 23.008], [6.406, 1.401, 17.054], [2.029, 2.609, 23.287], [9.8, 10.756, 19.217], [2.03, 9.609, 23.289], [3.472, 9.61, 24.819], [3.471, 2.612, 24.813], [9.868, 4.359, 24.395], [2.03, 6.108, 23.288], [3.335, 3.14, 19.602], [2.057, 2.838, 21.136], [9.356, 8.187, 19.758], [7.281, 9.613, 23.296], [9.857, 8.982, 17.263], [10.986, 7.516, 20.809], [9.488, 5.746, 17.72], [5.864, 0.862, 22.814], [8.216, 6.285, 19.351], [0.93, 5.844, 17.841], [9.867, 0.862, 24.396], [8.725, 6.11, 24.824], [6.14, 4.22, 20.594], [11.166, 2.61, 24.766], [5.914, 6.111, 24.772], [3.142, 7.859, 23.006], [7.278, 2.612, 23.297], [7.337, 11.402, 19.031], [1.732, 5.762, 16.126], [4.617, 7.858, 24.398], [4.614, 4.359, 24.397], [3.654, 10.992, 17.92], [11.111, 7.858, 22.806], [5.914, 9.609, 24.769], [4.742, 11.071, 16.285], [3.471, 6.109, 24.818], [2.448, 2.004, 18.147], [7.266, 2.463, 21.156], [9.87, 7.86, 24.397], [8.724, 9.616, 24.823], [4.454, 10.265, 19.599], [5.778, 0.91, 20.532], [7.551, 10.302, 16.656], [5.863, 7.86, 22.813], [11.166, 6.108, 24.763], [5.863, 4.36, 22.814], [3.143, 4.361, 23.001], [11.166, 9.605, 24.765], [7.066, 5.993, 21.091], [7.268, 4.521, 18.976], [7.336, 10.071, 21.128], [1.599, 4.363, 18.976], [8.207, 9.426, 18.36], [1.805, 6.041, 21.235], [8.392, 7.863, 23.013], [11.257, 9.44, 18.646], [11.074, 4.192, 20.777], [1.387, 9.313, 20.651], [7.186, 7.684, 18.285], [4.727, 2.578, 20.981], [4.507, 4.756, 19.542], [4.387, 7.556, 20.302], [2.812, 8.223, 14.988], [5.044, 2.094, 18.503], [1.372, 7.48, 18.821], [2.491, 3.07, 15.274], [9.613, 2.758, 17.422], [9.77, 2.781, 20.402], [6.905, 2.786, 15.841], [9.673, 10.32, 14.764], [5.53, 5.251, 16.913], [7.438, 3.124, 13.234], [8.947, 6.909, 15.313]]}, "run_times": ["melt and quench of 2 cells with the learned potential PET-MAD, 64 runs (156 atoms): 2,062 to 5,764 s each on 4 vCPUs (AMD EPYC, Intel Xeon).", "r²SCAN relaxation, 125 runs (156 atoms): 145 to 1,074 s each on 16 vCPUs (AMD EPYC, Intel Xeon).", "HSE06 single point, 4 runs (156 atoms): 440 to 993 s each on 16 vCPUs (AMD EPYC, Intel Xeon)."]}